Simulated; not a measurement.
{"formula": "Cs2HgP2S6", "space_group": "R-3m", "property": "band gap", "method": {"name": "HSE06, without phonons or spin–orbit coupling, but for the values that name the coupling", "program": "dft", "known_error": "In our tests HSE06 closed several narrow gaps, of up to 0.3 eV, and an optical one of 0.75 eV. A zero can also be false where the real crystal has a lower symmetry."}, "notes": ["The calculation keeps the crystal's symmetry, so it could miss a gap that needs orbitals or charges to order, or atoms to pair."], "caution": "The crystal's structure or ground state is in some doubt; see the notes after the results.", "values": {"band_gap_eV": 0.0, "band_gap_with_spin_orbit_eV": 0.0}, "structure": {"cell": {"a": 7.026, "c": 20.383}, "sites": [["Cs", "6c", 0, 0, 0.2448], ["Hg", "3a", 0, 0, 0], ["P", "6c", 0, 0, 0.4415], ["S", "18h", 0.1633, 0.8367, 0.5766]], "relaxed_in": "r²SCAN+rVV10", "starting_structure": "a calculated one from the Alexandria database"}, "ground_state": {"method": "r²SCAN+rVV10", "program": "dft", "energy_above_hull_meV_per_atom": 94, "band_gap_eV": 0.0, "band_gap_with_spin_orbit_eV": 0.0, "magnetic_order": "none"}, "notes_on_the_results": {"notes": ["The valence and conduction bands overlap, by at least 0.22 eV.", "When HSE06 is made self-consistent with spin–orbit coupling, any gap is still under 0.05 eV.", "The remaining notes are on the crystal's structure and ground state.", "The crystal's relaxation moved far from the starting structure.", "The crystal's strongest bonds, judged by their lengths, formed layers before its relaxation, and now form a three-dimensional network."]}, "run_times": {"this_property": ["HSE06 single point with band energies (11 atoms, 4×4×4 k-mesh, bands at 2 k-points): 33 s on 16 vCPUs (Intel Xeon).", "HSE06+SOC single point with band energies (11 atoms, 4×4×4 k-mesh, bands at 1 k-point): 87 s on 32 vCPUs (Intel Xeon).", "Together these used 55 vCPU-minutes."]}}